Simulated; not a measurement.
{"formula": "BaCaAu2In2", "space_group": "P-3m1", "property": "orbital make-up of the electronic states", "method": {"name": "r²SCAN, with Löwdin's projections of the states", "program": "our DFT code", "known_error": "In our tests on 61 crystals, our DFT code and VASP agreed within 0.05 eV on a centre and 1 point on a share nine times in ten, but another choice of orbitals often changes a share by 10 to 60% of itself, and typically moves a centre by 0.1 eV, or by 0.3 for an early metal's d and 0.7 for a metal's p."}, "notes": ["Our DFT code projects the states on free atoms' orbitals, made orthogonal by Löwdin's method, and our own script averages over energy, so counts and shares are approximate.", "A shell's centre is the mean energy of the middle 80% of its filled states, over all its element's atoms, and its marks are the means around their 10% and 90% points. Its count includes its share of the bonds, so a formally empty shell has one too.", "Energies are from the Fermi level, and states are counted down to −12 eV, or −17 for Ba 5p, In 5s and In 5p. A shell may have gaps between its marks, so its centre is a mean and needn't be a level. Weight in a distant band can pull a mark far out, and the centre too.", "Densities of states are of both spins, and are converged to about 5%, except beside narrow peaks and in dips. Those at the Fermi level are averaged over about 0.1 eV, so beside a steep edge they take in its tail.", "The rest of the states lies in shells that aren't named, such as most elements' outer s, or in no orbital, as between the atoms. Most metals' empty p shells aren't projected on, so their neighbours' counts and shares take in part of that weight.", "The empty d shells of Ba and Ca are projected on for the shares, and not for the counts.", "The d shells of Ba and Ca are wide enough to take in part of the neighbours' states, so their weight at the Fermi level can be too high.", "These states are calculated without spin–orbit coupling, which would split Au 5d, Ba 5p and In 5p."], "structure": {"cell": {"a": 4.871, "c": 8.042}, "sites": [["Ba", "1a", 0, 0, 0], ["Ca", "1b", 0, 0, 0.5], ["Au", "2d", "1/3", "2/3", 0.3081], ["In", "2d", "1/3", "2/3", 0.6966]], "relaxed_in": "r²SCAN", "starting_structure": "a calculated one from the Alexandria database"}, "values": {"filled_shells": {"Ba 5p": {"electrons_per_atom": 6.0, "centre_eV": -14.02, "lower_mark_eV": -14.1, "upper_mark_eV": -13.9}, "Au 5d": {"electrons_per_atom": 9.7, "centre_eV": -4.57, "lower_mark_eV": -5.2, "upper_mark_eV": -3.9}, "In 5s": {"electrons_per_atom": 1.6, "centre_eV": -5.4, "lower_mark_eV": -7.4, "upper_mark_eV": -1.9}, "In 5p": {"electrons_per_atom": 2.7, "centre_eV": -2.03, "lower_mark_eV": -5.4, "upper_mark_eV": -0.2}}, "states_at_the_fermi_level_per_eV_per_atom": 0.79, "mean_states_per_eV_per_atom_in_ranges_from_the_fermi_level": {"−1.5 to 0 eV": 0.47, "−0.3 to 0 eV": 0.67, "0 to 0.3 eV": 0.65, "0 to 1.5 eV": 0.45}, "shares_at_the_fermi_level_percent": {"In 5p": 57, "Ba 5d": 16, "Ca 3d": 12, "Au 5d": 5, "In 5s": 1, "the rest": 9}, "states_at_the_fermi_level_per_eV_per_atom_of_its_element": {"Ba 5d": 0.75, "Ca 3d": 0.59, "Au 5d": 0.11, "In 5s": 0.029, "In 5p": 1.36}}, "ground_state": {"method": "r²SCAN", "program": "our DFT code", "energy_above_hull_meV_per_atom": 24, "magnetic_order": "none"}, "notes_on_the_results": {"notes": ["Within 1.5 eV of the Fermi level the density of states, per eV and atom and averaged over about 0.1 eV, is highest (0.79) at the Fermi level. It stays above half of that from −0.93 to +0.42 eV. Within 1.5 eV of the Fermi level it is lowest (0.25) at −1.30 eV."]}, "run_times": {"this_property": ["Our DFT code, r²SCAN single point with density of states, 2 runs (6 atoms, 405 k-points, 2,048-point k-mesh for the density of states): 11 to 15 s each on 16 vCPUs (AMD EPYC).", "Of these, the runs added for the analysis of the shells (methods run: r²SCAN) used 4.0 vCPU-minutes.", "Of these, the runs added for the analysis of the Fermi level (methods run: r²SCAN) used 2.9 vCPU-minutes.", "A calculation may also rest on runs that weren't added for it."]}}